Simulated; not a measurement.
{"formula": "La4Cu3MoO12", "space_group": "P2_1/m", "property": "refractive index and optical absorption", "method": {"name": "r²SCAN by independent particles, moved to HSE06's gap, without excitons, local fields, phonons or spin–orbit coupling", "program": "dft", "known_error": "We have no test on magnets, and in our tests on 54 other crystals with direct gaps over 1.2 eV, it missed the refractive index measured below the gap by 3% on average."}, "notes": ["The onsets share the error of HSE06's gap. In our tests on nine magnetic oxides of copper, HSE06's gap was always wider than the measured one, by 1.4 eV on average.", "Coordinates of k are in the reciprocal axes of the conventional cell.", "The remaining notes are on the crystal's structure and ground state.", "r²SCAN can choose the wrong magnetic order, or give one to a crystal that really has none."], "caution": "Some of these results are doubtful; see the notes after them.", "structure": {"cell": {"a": 6.903, "b": 10.875, "c": 7.953, "beta": 90.03}, "sites": [["La", "4f", 0.2384, -0.0007, 0.1303], ["La", "4f", 0.2498, 0.0033, 0.6202], ["Cu", "2e", 0.4598, 0.25, 0.3668], ["Cu", "2e", 0.8905, 0.25, 0.1622], ["Cu", "2e", 0.8894, 0.25, 0.5863], ["Mo", "2e", 0.4185, 0.25, 0.8786], ["O", "2e", 0.2869, 0.25, 0.0766], ["O", "2e", 0.2868, 0.25, 0.6808], ["O", "2e", 0.6826, 0.25, 0.8762], ["O", "2e", 0.7423, 0.25, 0.3741], ["O", "4f", 0.0825, 0.5839, 0.8716], ["O", "4f", 0.0845, 0.5851, 0.3786], ["O", "4f", 0.4155, 0.0847, 0.3729], ["O", "4f", 0.4182, 0.0752, 0.8778]], "relaxed_in": "r²SCAN", "starting_structure": "a calculated one from the Materials Project"}, "values": {"refractive_index_at_long_wavelengths": 2.05, "electronic_permittivity": 4.19, "refractive_index_at_589_nm": 2.13, "refractive_index_at_589_nm_by_polarisation": {"at 3° from c": 2.1, "along b": 2.12, "nearly perpendicular to the bc plane": 2.16}, "birefringence_at_long_wavelengths": 0.038, "birefringence_at_589_nm": 0.061, "abbe_number": 15, "onset_of_direct_absorption_at_1_per_μm_eV": 3.14, "onset_above_band_gap_eV": 0.14, "onset_of_direct_absorption_at_10_per_μm_eV": 3.31, "direct_absorption_at_589_nm_per_μm": 0, "efficiency_of_an_ideal_solar_cell_0.5_μm_thick_by_direct_absorption_percent": 3.4}, "ground_state": {"method": "r²SCAN", "program": "dft", "energy_above_hull_meV_per_atom": 21, "magnetic_order": "antiferromagnetic", "kind_of_order_is_decided_in_this_method": false}, "notes_on_the_results": {"notes": ["Every transition is moved up by 2.06 eV, which makes the least direct gap 3.01 eV, as in HSE06. That is also its band gap, to within 0.02 eV.", "The transition across r²SCAN's least direct gap, at the zone-boundary point k = (0.5, 0.5, 0), is forbidden or nearly so: its Kane energy 2|p|²/m is under 0.01 eV. No transition at that point up to 3.0 eV higher has a mean Kane energy of 1 eV.", "Some polarisation reaches 1 per μm at 3.04 eV, and at 3.23 eV all of them do, a spread of 0.19 eV. The first polarisation lies along b and the last at 44° from c, 90° apart. In between, the strongest absorption falls back to 1.3 per μm, at 3.18 eV.", "Up to 10 eV, the mean ε₂, smoothed by 0.1 eV, has 6 peaks, of which the lowest in energy and the most prominent are 2.1 at 3.4 eV, 2.3 at 3.9 eV, 1.8 at 5.2 eV and 3.9 at 8.0 eV.", "Sunlight (AM1.5G) offers 1.9 mA/cm² above the band gap of 3.00 eV, of which a film 500 nm thick on a mirror, with no reflection at its front, absorbs 1.4. With only the radiative loss of a perfect absorber with that gap, a film's efficiency would be 3.4%. That is as uncertain as the absorption near the edge.", "The shift exceeds the gap that it corrects, so the strength of the absorption near the edge is uncertain. Where that absorption is strong, the index is uncertain too, even at long wavelengths. In a magnet one shift for all transitions is crude, and those within an ion's own shell, which colour many such crystals, are missing. r²SCAN misplaces the f levels of La, so the transitions from or to them are unreliable.", "The remaining notes are on the crystal's structure and ground state.", "The magnetic order is undecided, since the lowest states are too close to rank with confidence.", "A non-collinear magnetic order, of which none was calculated, is likely to be lower.", "Without a U, the gap in r²SCAN of a compound with moments on an open d shell can be several times too narrow."]}, "run_times": {"this_property": ["HSE06 single point with band energies (40 atoms, 12 k-points, bands at 6 k-points, spin-polarised): 1.9 min on 32 vCPUs (AMD EPYC).", "r²SCAN single point with independent-particle optics (40 atoms, 72 k-points, 36-point k-mesh for the optics, 418 bands, k·p interpolation between the k-points, spin-polarised): 5.2 min on 16 vCPUs (Intel Xeon).", "r²SCAN single point with independent-particle optics (40 atoms, 72 k-points, 1 k-point for the optics, 158 empty bands, spin-polarised): 4.0 min on 16 vCPUs (AMD EPYC).", "Together these used 3.5 vCPU-hours."]}}